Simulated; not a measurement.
{"step": "Ga–O + H₂O → Ga–OH + H–O, on a path that also includes another move of the atoms", "site": "one of the stack's own Ga–O bonds", "place": "0.1 Å into the amorphous Al₂O₃ from interface 1, the Ga face, (0001), of GaN under Al₂O₃", "stack": "Al₂O₃ on GaN(0001)", "model": "The clean cell has 285 atoms and is 11.5 × 11.5 Å in the plane. It repeats 13 Å of GaN and 11 Å of amorphous Al₂O₃, with no vacuum. The cell is a periodic stack of 13 Å of GaN(0001), at its own r²SCAN lattice in the plane, and 11 Å of amorphous Al₂O₃, of about 3.2 g/cm³. The channel's two faces have 14 Ga–O, 12 N–Al, 3 N–H and 1 Ga–H bonds. The film has just enough oxygen to close every shell. The learned potentials NEP89 and PET-MAD melted the film and cooled it over about 110 ps, with restraints that kept the faces' chosen bonds, the layers and a small dipole, and hindered its crystallising. It was chosen from several such quenches for a clean gap and a weak field in the channel, in r²SCAN. r²SCAN made and undid 24 defects in it, to let it settle, and relaxed its atoms and its period. A real interface has many local structures, and this is only one model. The disorder of so small a cell leaves a built-in field of about 0.9 V/nm in the film, in HSE06, which shifts its levels with depth. The Al₂O₃ has partly ordered, following the crystal, with its O in five planes, so it is no true glass, though its band edges are taken as the glass's.", "method": "Plane-wave PAW DFT in our DFT code, with waves that fade out about a cutoff of 510 eV and end at 561, the one k-point (¼, ¼, ¼) and 0.01 eV of Gaussian smearing. A model of springs sketched routes for this step, with its possible partners and the sides from which they meet. A learned potential followed those, and proposed 2 routes. The meta-GGA r²SCAN took a single point at each one's top, and relaxed the ends of each, with all atoms free in a fixed lattice. It ran a climbing-image nudged elastic band of five inner images on 2 of them, and the one with about the lowest top is given, with a preference for the named bonds and for low ends. The screened hybrid HSE06 then relaxed that route's ends and band again. The values in the double range-separated hybrid HISS are single points on HSE06's structures. The values in r²SCAN+rVV10 and the GGA RPBE are single points on r²SCAN's structures. The periodic images of each stage's fitted dipole are removed by this study's own model of layered dielectrics. Every functional's start, top and end were solved with a search for lower electronic states. This is one step at one site of one model, and another mechanism can be lower. The energies have no vibrations, tunnelling or temperature.", "known_errors": "Against 10 measured activation energies of H₂'s reaction with dangling bonds and of the H's loss, with zero-point terms, HSE06 was 0.35 eV off on average (16% of their size). That missed our marks, but beat predicting no change between like cases. The others' mean misses were: HISS 0.36 eV (17%), r²SCAN 0.39 eV (18%). At the Si and Ge of a channel, its barriers counted from H₂ in the gas were on average 0.33 eV too low (21%), and its energies to free an H atom 0.48 eV too high (18%). Some of the measured barriers count from H₂ dissolved in the oxide, which could move that first error by 0.1 eV (6%) either way. Those are all in Si, SiGe, SiC or SiO₂, and no other material's, passivant's or step's energy was checked. In 162 cases drawn at random, a wider search from another seed found a top over 0.1 eV lower in r²SCAN for 11, by up to 1.05 eV (65% of its barrier). In 124 cases, VASP's r²SCAN barrier on the same structures differed by 0.01 eV on average (0.9%).", "notes": ["In HSE06 and r²SCAN the program warned that an end may lie above its minimum, which would make the barrier from it too low.", "In HSE06 the path passes a well of at least 0.26 eV, so it is more than one step, and only one of its tops was climbed.", "In HSE06 the path dips at least 0.10 eV under its start on that side of the top, so the barrier from that dip is higher.", "In r²SCAN the top still has the end's bonds unstretched. They change between other images, where a top of their own wasn't climbed, and could be higher."], "conventions": "The reaction energy is the end's less the start's. Each is this route's own local minimum, with the reactants or the products side by side, and their lowest form can lie well under it. Atoms keep their numbers in the clean stack, but for added ones and the site's own H, which follow those, and z runs across the layers. Each near atom is given in one periodic image, so a bond may cross the cell's edge. An IAO charge is an atom's charge in our DFT code's intrinsic atomic orbitals.", "bonds_in_HSE06": {"broken": ["Ga139–O154", "O155–Al228", "O286–H288"], "formed": ["Ga139–O286", "O154–H288", "O217–Al276"]}, "reaction_energy_eV": {"HSE06": -0.07, "HISS": -0.13, "r²SCAN": 0.0, "r²SCAN+rVV10": 0.03, "RPBE": 0.21}, "paths": {"HSE06": {"distance_along_it_angstrom": [0.0, 0.92, 1.9, 2.62, 3.54, 4.26, 4.92], "uncorrected_energy_eV": [0.0, 0.16, -0.09, -0.1, 0.43, 0.17, -0.06], "lengths_angstrom": {"Ga139–O154": [2.1, 2.29, 2.81, 3.09, 3.15, 2.96, 2.69], "Ga139–O286": [2.6, 2.35, 2.01, 1.93, 1.9, 1.89, 1.93], "O154–H288": [1.5, 1.4, 1.1, 1.01, 0.96, 0.97, 0.99], "O155–Al228": [2.2, 2.34, 2.49, 2.62, 2.62, 2.61, 2.56], "O217–Al276": [2.82, 2.71, 2.21, 2.01, 1.99, 2.0, 2.03], "O286–H288": [0.99, 1.01, 1.24, 1.37, 2.05, 2.85, 3.37]}}, "r²SCAN": {"distance_along_it_angstrom": [0.0, 0.89, 1.84, 2.47, 3.37, 4.18, 4.84], "uncorrected_energy_eV": [0.0, 0.19, -0.01, 0.03, 0.52, 0.22, 0.02], "lengths_angstrom": {"Ga139–O154": [2.09, 2.3, 2.8, 3.03, 3.1, 2.88, 2.61], "Ga139–O286": [2.61, 2.34, 2.02, 1.96, 1.94, 1.93, 1.94], "O154–H288": [1.5, 1.39, 1.07, 1.02, 0.96, 0.97, 1.0], "O155–Al228": [2.15, 2.28, 2.41, 2.56, 2.57, 2.56, 2.47], "O217–Al276": [2.83, 2.68, 2.2, 2.02, 1.98, 2.0, 2.05], "O286–H288": [1.0, 1.02, 1.29, 1.38, 2.06, 2.94, 3.39]}}}, "hydrogen's_vibrations_in_r²SCAN": {"moving_atoms_with_all_others_held": ["H288"], "harmonic_modes_per_cm": {"start": [788, 1351, 2935], "top": ["561i", 1027, 3704], "end": [963, 1263, 3016]}, "zero_point_energy_to_add_eV": {"barrier": {"H": -0.021, "D": -0.015}, "reverse_barrier": {"H": -0.032, "D": -0.022}, "reaction_energy": {"H": 0.01, "D": 0.007}}}, "electrons_in_HSE06": {"gap of GaN, eV": 3.21, "start": {"iao_charges": {"O286": -0.66, "H287": 0.39, "H288": 0.37, "Ga139": 0.94, "O154": -0.82}}, "top": {"iao_charges": {"O286": -0.73, "H287": 0.38, "H288": 0.37, "Ga139": 0.9, "O154": -0.74}}, "end": {"iao_charges": {"O286": -0.7, "H287": 0.39, "H288": 0.38, "Ga139": 0.94, "O154": -0.75}}}, "ends_in_HSE06": {"start": [{"atom": "O286", "bonds_angstrom": {"H287": 0.971, "H288": 0.991, "Ga143": 2.295}, "bond_angles_degrees": [105.4, 110.0, 122.7]}, {"atom": "H287", "bonds_angstrom": {"O286": 0.971}}, {"atom": "H288", "bonds_angstrom": {"O286": 0.991}}, {"atom": "Ga139", "bonds_angstrom": {"N134": 1.921, "N124": 1.934, "N125": 1.954, "O154": 2.099}, "bond_angles_degrees": [101.3, 104.7, 107.8, 110.8, 112.8, 119.4]}, {"atom": "O154", "bonds_angstrom": {"Al276": 1.795, "Al275": 1.982, "Ga139": 2.099}, "bond_angles_degrees": [109.2, 122.0, 128.8]}], "end": [{"atom": "O286", "bonds_angstrom": {"H287": 0.956, "Ga139": 1.927, "Ga142": 2.176, "Ga143": 2.187}, "bond_angles_degrees": [88.6, 93.9, 94.4, 112.4, 122.9, 133.2]}, {"atom": "H287", "bonds_angstrom": {"O286": 0.956}}, {"atom": "H288", "bonds_angstrom": {"O154": 0.99}}, {"atom": "Ga139", "bonds_angstrom": {"O286": 1.927, "N124": 1.932, "N125": 1.936, "N134": 1.97}, "bond_angles_degrees": [83.1, 84.8, 108.5, 108.7, 117.2, 153.9]}, {"atom": "O154", "bonds_angstrom": {"H288": 0.99, "Al276": 1.833, "Al275": 1.998}, "bond_angles_degrees": [97.7, 97.8, 142.7]}]}, "near_atoms_in_HSE06_angstrom": {"start": {"H288": [1.41, 0.98, 0.19], "O154": [0.12, 0.22, 0.25], "O286": [2.28, 1.22, -0.22], "Al276": [0.8, -1.26, 1.0], "Ga139": [0.3, 0.61, -1.8], "H287": [2.9, 1.31, 0.51], "Al275": [-0.92, 1.68, 1.1], "O165": [-2.38, 1.4, -0.04], "O153": [1.04, -2.58, -0.14], "N134": [-1.45, 0.13, -2.44], "O164": [-2.41, -1.47, 0.18], "Ga149": [-1.96, -1.6, -1.69], "O267": [-1.88, 0.02, 2.15], "O151": [-0.21, 3.13, 0.13], "N124": [1.68, -0.6, -2.42], "O234": [-0.33, -2.4, 1.85], "O197": [0.73, 2.09, 2.26], "Al211": [-3.25, 0.09, 0.72], "Al189": [-2.16, -1.88, 1.97], "O217": [0.78, -1.11, 3.81], "N125": [0.78, 2.41, -2.4], "Ga142": [3.46, 0.0, -1.84], "Al230": [1.15, 3.65, 1.37], "O157": [4.18, -0.23, -0.14], "O158": [2.59, 3.6, 0.16], "Ga143": [2.51, 2.98, -1.68], "N129": [3.85, 1.78, -2.49], "O278": [4.2, 1.86, 1.87], "Al228": [4.28, 3.53, 0.84], "Al200": [5.39, 0.82, 0.81], "O162": [5.38, 2.44, -0.13], "O155": [4.59, 5.53, 0.0]}, "top, those over 0.1 Å from the start": {"H288": [0.0, 0.0, 0.0], "O154": [0.02, 0.11, 0.95], "O286": [1.77, 0.81, -0.65], "Al276": [0.87, -1.39, 1.44], "Ga139": [0.54, 0.76, -2.09], "H287": [1.82, 1.39, 0.11], "Al275": [-0.87, 1.81, 1.18], "O165": [-2.28, 1.39, 0.01], "O153": [1.01, -2.47, -0.03], "N134": [-1.31, 0.19, -2.39], "O267": [-2.09, -0.09, 2.26], "N124": [1.75, -0.65, -2.61], "O234": [-0.45, -2.6, 1.87], "O197": [0.73, 2.22, 2.33], "O217": [0.82, -1.23, 3.41], "N125": [0.84, 2.58, -2.56], "O157": [4.13, -0.13, -0.1], "O158": [2.59, 3.33, 0.15], "Ga143": [2.56, 3.04, -1.78], "O278": [4.26, 1.8, 1.98], "Al228": [4.23, 3.29, 0.93], "O155": [4.44, 5.72, -0.03]}, "end, those over 0.1 Å from the start": {"H288": [-0.88, -0.43, 0.41], "O154": [-0.04, 0.05, 0.64], "O286": [1.92, 1.11, -0.67], "Al276": [0.87, -1.38, 1.34], "Ga139": [0.5, 0.72, -1.91], "H287": [1.96, 1.2, 0.28], "Al275": [-0.86, 1.8, 1.12], "O153": [1.04, -2.53, -0.04], "N134": [-1.33, 0.18, -2.39], "O164": [-2.32, -1.39, 0.18], "O267": [-2.04, -0.06, 2.24], "N124": [1.72, -0.64, -2.53], "O234": [-0.44, -2.58, 1.84], "O217": [0.82, -1.18, 3.36], "N125": [0.79, 2.53, -2.54], "O157": [4.13, -0.15, -0.1], "O158": [2.61, 3.45, 0.19], "O278": [4.26, 1.82, 1.97], "Al228": [4.25, 3.33, 0.92], "O155": [4.48, 5.69, -0.02]}}, "other_routes_in_r²SCAN": ["Its top lies 0.34 eV under the given one's, and in it O197–H288 also breaks and O286–H288 doesn't change as named."], "run_times": ["r²SCAN relaxation in our DFT code (285 atoms): 92 s on 16 vCPUs (AMD EPYC).", "r²SCAN single point with a search for lower states in our DFT code, 4 runs (285 to 288 atoms): 141 to 237 s each on 16 vCPUs (AMD EPYC, Intel Xeon).", "sketches of the reaction's routes from a model of springs: 4 s on 2 vCPUs (AMD EPYC).", "searches for saddles and their ends with a learned potential, and not DFT (288 atoms): 33 s on one shared H100.", "r²SCAN single point in our DFT code, 2 runs (288 atoms): 108 to 115 s each on 16 vCPUs (Intel Xeon).", "r²SCAN relaxation of a reaction's end in our DFT code, 4 runs (288 atoms): 111 to 407 s each on 16 vCPUs (AMD EPYC, Intel Xeon).", "r²SCAN elastic band in our DFT code, 2 runs (288 atoms): 1,149 to 2,991 s each on 16 vCPUs (AMD EPYC, Intel Xeon).", "HSE06 relaxation in our DFT code (285 atoms): 342 s on 16 vCPUs (AMD EPYC).", "HSE06 single point with a search for lower states in our DFT code, 4 runs (285 to 288 atoms): 611 to 1,910 s each on 32 vCPUs (AMD EPYC, Intel Xeon).", "HSE06 relaxation of a reaction's end in our DFT code (288 atoms): 15 s on one H100.", "HSE06 relaxation of a reaction's end in our DFT code (288 atoms): 789 s on 16 vCPUs (Intel Xeon).", "HSE06 elastic band in our DFT code (288 atoms): 93 s on one H100.", "HISS single point with a search for lower states in our DFT code, 4 runs (285 to 288 atoms): 607 to 1,546 s each on 32 vCPUs (AMD EPYC, Intel Xeon).", "RPBE single point with a search for lower states in our DFT code, 4 runs (285 to 288 atoms): 128 to 386 s each on 16 vCPUs (AMD EPYC, Intel Xeon).", "r²SCAN+rVV10 single point with a search for lower states in our DFT code, 4 runs (285 to 288 atoms): 198 to 336 s each on 16 vCPUs (AMD EPYC, Intel Xeon).", "r²SCAN displacements of hydrogen in our DFT code, 3 runs (288 atoms): 221 to 399 s each on 16 vCPUs (Intel Xeon)."]}